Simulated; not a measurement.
{"reaction": "[Ge(C₂O₄)₂(OH)₂]²⁻ + C₂H₂O₄ ⇌ [Ge(C₂O₄)₃]²⁻ + 2 H₂O", "what": "Exchange of hydroxide, oxide or water for C₂H₂O₄, to give Ge(IV) with 3 × oxalate, at a net charge of −2", "ligand": {"name": "oxalate", "as_a_neutral_molecule": "C₂H₂O₄", "SMILES_without_its_movable_protons,_and_with_its_donors_numbered": "[O-:1]C(=[O:2])C([O-:3])=[O:4]"}, "about": "An equilibrium in water at 25 °C and infinite dilution, of the sort that decides what wet etches, cleans and polishes dissolve and keep in solution. A complex here has one central atom, and is given in its lowest form found, with whatever number of bound waters that has. Ions and ligands are crossed to fill series, so many of these species would really precipitate, polymerise or react further, or form too slowly to be seen, and none of that is considered.", "series": ["Exchange of hydroxide, oxide or water for C₂H₂O₄, to give M(IV) with 3 × oxalate, at a net charge of −2", "Exchange of hydroxide, oxide or water for L, with a charge of 0, to give Ge(IV) with 3 × L, at a net charge of −2", "Exchange of hydroxide, oxide or water for C₂H₂O₄, to give Ge(IV) with n × oxalate, at a net charge of −2", "Exchange of hydroxide, oxide or water for C₂H₂O₄, to give Ge(IV) with 3 × oxalate, at a net charge of q"], "method": {"solvent": "There are two models of the water, both inside a continuum. The fuller one gives each solute 12 explicit outer waters, beyond any that are bound to its centre. The other has no outer waters. The continuum has no hydrogen bonds, and hydrates small or highly charged ions too weakly, so without outer waters a reaction that neutralises charge is often too favourable by many powers of ten.", "structures": "The learned potential OrbMol-v2, with a cheap continuum and corrections from DFT, searched the number of bound waters, the donors, the protons' places, the shape and the conformation. The lowest forms were then relaxed in B3LYP-D4 by PySCF, in C-PCM water with SMD's radii, with def2-SVP on H to F, def2-TZVP on heavier atoms (less the main groups' f functions), and diffuse functions on N, chalcogens and halogens. They were ranked by their free energy in ωB97M-V, the main method, less 8 kJ/mol for each bound water, which is our estimate of its gain from outer waters. The lowest was given outer waters, as were any close second and any likely form with one or two more bound waters, which may last only among outer ones. The lowest of those was then taken, by that method and the potential's vibrations, or by DFT's own where those were in doubt. It's used in every method. The model with no outer waters uses the form from which that cluster was begun, which needn't be its own lowest. Except under its clusters, a species is described below as it is with no outer waters.", "outer_waters": "The learned potential searched about 250 arrangements of the outer waters on that form, and B3LYP-D4 relaxed the whole of the likeliest cluster in which the solute keeps its protons and ligands. Its vibrations are from one-sided differences of DFT's forces, less the potential's estimate of their anharmonic error. A solute X has the chemical potential of X(H₂O)₁₂, less that of (H₂O)₁₂ at a twelfth of the liquid's concentration. One minimum so stands for the liquid's many arrangements. Bound waters may come off as it relaxes, which leaves more than 12 outer ones, and those further ones are subtracted at water's own chemical potential. The solute's conformation isn't searched again among the waters, so it may keep an inner hydrogen bond that they would really open. A free ligand, or an ion with only water's ligands, usually has the mean of two or three independent searches. Any CCSD(T) value with outer waters is ωB97M-V's, plus what CCSD(T) changes in the reaction without them, in which each proton is for this counted as H₃O⁺ less H₂O. There is none if a species has another form among the waters.", "free_energies": "All methods share the terms for nuclear motion: a rigid rotor with B3LYP-D4's unscaled harmonic vibrations, from differences of its forces, with Grimme's free-rotor entropy for modes under about 100 cm⁻¹. Small imaginary wavenumbers, which waters' nearly free turns often give, count as real. The terms include the spin's multiplicity and the symmetry number, which for a complex and its clusters is that of its donors on the nearest ideal polyhedron, halved if it's chiral and its ligand isn't. A linear complex has the whole molecule's, if that is larger. Other forms, conformers and orbital degeneracy aren't counted. Solutes are at 1 mol/L, and water is the pure liquid.", "energies": "Final energies are single points by PySCF, in the def2-TZVPD basis with density fitting, in SMD's continuum of water at 25 °C, with SMD18's radii for Br and I and at least 2 Å for each metal. Elements past Kr have def2's scalar-relativistic core potentials, and there is no other relativity, no spin–orbit coupling and no counterpoise correction. The second continuum is C-PCM, with 1.2 times the van der Waals radii (1.32 Å for H, and at least 2.4 Å for metals) and no surface tensions. The values in a vacuum are on the same structures. There most ions with two or more negative charges don't bind their last electrons, which only the basis holds in.", "water": "With outer waters, a water molecule's chemical potential is the step from (H₂O)₁₂ to (H₂O)₁₃, by the means of about 16 searches of each. Without them, it's that of one molecule in the continuum, at 55.34 mol/L.", "properties": "Charges, spins and Wiberg's bond orders are of ωB97M-V's orbitals in SMD, in intrinsic atomic orbitals that are built on the free atoms' Hartree–Fock orbitals. The frontier levels are that calculation's too, where the lowest empty one is often a diffuse state, and the dipole is about the centre of mass.", "tests": "Of 464 species that were searched again with twice the starts, 13 came out over 14 kJ/mol lower with outer waters, which is 2.5 powers of ten in a constant, and 13 as much higher. The largest fall was 25 kJ/mol. Of 925 searches of outer waters on ions that had several, 1 ended over 25 kJ/mol above their middle one, or the lower of two. Such a stray is left out, but wouldn't be noticed in a complex with a ligand, which nearly always has only one. In 189 reactions with no outer waters, ωB97M-V/def2-QZVPPD was 2.9 kJ/mol from the main method on average (4.2% of their free energies' mean size). In 189 reactions with no outer waters, ωB97M-V by Psi4 was 0.9 kJ/mol from the main method on average (1.3% of their free energies' mean size).", "runs": "The runs below include those on rival forms, whose warnings needn't apply to the forms that are used."}, "results": [{"model": "with 12 outer waters", "equation": "[Ge(C₂O₄)₂(OH)₂]²⁻ + C₂H₂O₄ ⇌ [Ge(C₂O₄)₃]²⁻ + 2 H₂O", "known_error": "We found too few measured constants of this sort to check it. As a rough guide, this is the check of our binding constants. Against 553 binding constants that were measured, or follow from measured constants, ωB97M-V's values with 12 outer waters were 2.5 powers of ten off on average (50% of their mean size), with a mean error of +1.8.", "scatter": "Independent searches of one solute's outer waters scatter by about 6 kJ/mol, which here is a standard deviation of about 1.5 in the value.", "log₁₀ K of exchange": {"ωB97M-V": 1.8, "PBE0-D3(BJ)": 1.6, "r²SCAN-D4": 0.2}, "agreement": "The 3 methods agree in sign, and span 1.6, or 89% of ωB97M-V's value. They share the structures and the model of the water, whose errors aren't in that spread."}, {"model": "with no outer waters", "equation": "[Ge(C₂O₄)₂(OH)₂]²⁻ + C₂H₂O₄ ⇌ [Ge(C₂O₄)₃]²⁻ + 2 H₂O", "known_error": "We found too few measured constants of this sort to check it. As a rough guide, this is the check of our binding constants. Against 553 binding constants that were measured, or follow from measured constants, ωB97M-V's values with no outer waters were 9.3 powers of ten off on average (185% of their mean size), with a mean error of +9.3.", "log₁₀ K of exchange": {"ωB97M-V": 8.6, "PBE0-D3(BJ)": 8.9, "r²SCAN-D4": 8.3, "LC-ωPBE-D3(BJ)": 9.5}, "agreement": "The 4 methods agree in sign, and span 1.2, or 14% of ωB97M-V's value. They share the structures and the model of the water, whose errors aren't in that spread.", "in_another_continuum": {"ωB97M-V in C-PCM": 10.6}}], "free_energy's_parts_kJ_per_mol": {"ωB97M-V energy in a vacuum": -128.1, "ωB97M-V SMD solvation": 84.8, "B3LYP-D4 nuclear motion, with spin and symmetry": -6.0, "total with no outer waters": -49.2, "ωB97M-V change to the model with outer waters": 38.9, "total with 12 outer waters": -10.3}, "species": [{"species": "[Ge(C₂O₄)₂(OH)₂]²⁻", "spin": "singlet", "coordination_number": 6, "shape": "octahedral", "opposite_each_other": ["OH and carboxyl O of C₂O₄", "OH and carboxyl O of C₂O₄", "carboxyl O of C₂O₄ and carboxyl O of C₂O₄"], "bonds_to_the_centre": [{"donor": "carboxyl O of C₂O₄", "B3LYP-D4_lengths_Å": [1.949, 1.95, 1.974, 1.99], "ωB97M-V_bond_orders": [0.45, 0.45, 0.43, 0.43]}, {"donor": "OH", "B3LYP-D4_lengths_Å": [1.821, 1.825], "ωB97M-V_bond_orders": [0.68, 0.68]}], "ωB97M-V_charges_e": {"Ge": 1.7, "C₂O₄, on average": -1.34, "OH, on average": -0.51}, "most_positive_proton": {"on": "O", "ωB97M-V_charge_e": 0.399, "B3LYP-D4_bond_length_Å": 0.969}, "ωB97M-V_levels_eV": {"highest filled": -10.137, "lowest empty": 0.845}, "ωB97M-V_dipole_D": 7.08, "ωB97M-V_SMD_solvation_energy_kJ_per_mol": -713.5, "B3LYP-D4_zero_point_energy_kJ_per_mol": 213.0, "symmetry_number": 1.0, "searched": {"relaxations by the learned potential": 308, "constitutions ranked by DFT": 15, "forms that DFT began to relax": 8}, "its_clusters_with_outer_waters": [{"hydrogen_bonds_given_to_the_outer_waters": 2, "hydrogen_bonds_taken_from_them": 10, "ωB97M-V_charge_on_them_e": -0.39, "B3LYP-D4_bonds_to_the_centre_Å": {"carboxyl O of C₂O₄": [1.925, 1.928, 1.976, 1.997], "OH": [1.822, 1.833]}, "ωB97M-V_chemical_potential_less_that_with_no_outer_waters_kJ_per_mol": -6.7}]}, {"species": "C₂H₂O₄", "spin": "singlet", "the_ligands'_movable_protons_are_on": {"carboxyl O": 2}, "most_positive_proton": {"on": "O", "ωB97M-V_charge_e": 0.444, "B3LYP-D4_bond_length_Å": 0.978}, "ωB97M-V_most_negative_donor's_charge_e": -0.55, "ωB97M-V_levels_eV": {"highest filled": -10.83, "lowest empty": 0.26}, "ωB97M-V_dipole_D": 4.28, "ωB97M-V_SMD_solvation_energy_kJ_per_mol": -45.9, "B3LYP-D4_zero_point_energy_kJ_per_mol": 126.8, "symmetry_number": 1, "searched": {"relaxations by the learned potential": 176, "constitutions ranked by DFT": 1, "forms that DFT began to relax": 4}, "its_clusters_with_outer_waters": [{"hydrogen_bonds_given_to_the_outer_waters": 2, "hydrogen_bonds_taken_from_them": 3, "ωB97M-V_charge_on_them_e": 0.19, "ωB97M-V_chemical_potential_less_that_with_no_outer_waters_kJ_per_mol": -1.9}, {"hydrogen_bonds_given_to_the_outer_waters": 2, "hydrogen_bonds_taken_from_them": 2, "ωB97M-V_charge_on_them_e": 0.16, "ωB97M-V_chemical_potential_less_that_with_no_outer_waters_kJ_per_mol": -6.9}, {"hydrogen_bonds_given_to_the_outer_waters": 2, "hydrogen_bonds_taken_from_them": 4, "ωB97M-V_charge_on_them_e": 0.23, "ωB97M-V_chemical_potential_less_that_with_no_outer_waters_kJ_per_mol": -8.8}]}, {"species": "[Ge(C₂O₄)₃]²⁻", "spin": "singlet", "coordination_number": 6, "shape": "octahedral", "bonds_to_the_centre": [{"donor": "carboxyl O of C₂O₄", "B3LYP-D4_lengths_Å": [1.905, 1.905, 1.905, 1.905, 1.906, 1.906], "ωB97M-V_bond_orders": [0.51, 0.51, 0.51, 0.5, 0.5, 0.5]}], "ωB97M-V_charges_e": {"Ge": 1.73, "C₂O₄, on average": -1.24}, "ωB97M-V_levels_eV": {"highest filled": -10.42, "lowest empty": 0.535}, "ωB97M-V_dipole_D": 0.05, "ωB97M-V_SMD_solvation_energy_kJ_per_mol": -613.0, "B3LYP-D4_zero_point_energy_kJ_per_mol": 214.9, "symmetry_number": 3.0, "searched": {"relaxations by the learned potential": 396, "constitutions ranked by DFT": 12, "forms that DFT began to relax": 6}, "B3LYP-D4_harmonic_wavenumbers_cm⁻¹": "42 46 68 68 70 71 178 180 215 217 271 271 275 297 297 351 351 353 373 373 376 481 483 484 596 597 599 609 609 611 806 806 812 843 844 847 909 910 920 1249 1249 1275 1342 1342 1381 1752 1752 1755 1767 1767 1785", "B3LYP-D4_atoms_Å": "Ge 0.000 0.000 0.000; O 0.559 0.038 1.821; C 1.712 0.614 2.024; O 2.250 0.743 3.107; C 2.366 1.143 0.713; O 1.637 0.912 -0.345; O 3.441 1.710 0.714; O -1.513 -1.059 0.467; C -1.342 -2.345 0.323; O -2.181 -3.194 0.555; C 0.082 -2.714 -0.190; O 0.838 -1.668 -0.384; O 0.419 -3.867 -0.376; O -0.503 0.185 -1.829; C -1.255 1.221 -2.085; O -1.689 1.519 -3.180; C -1.559 2.076 -0.818; O -1.012 1.592 0.264; O -2.240 3.081 -0.871", "its_clusters_with_outer_waters": [{"hydrogen_bonds_given_to_the_outer_waters": 0, "hydrogen_bonds_taken_from_them": 7, "ωB97M-V_charge_on_them_e": -0.32, "B3LYP-D4_bonds_to_the_centre_Å": {"carboxyl O of C₂O₄": [1.896, 1.901, 1.902, 1.903, 1.906, 1.913]}, "ωB97M-V_chemical_potential_less_that_with_no_outer_waters_kJ_per_mol": 8.3}], "the_first_cluster's_B3LYP-D4_atoms_Å": "Ge 0.000 0.000 0.000; O 0.283 0.123 1.876; C 1.412 0.670 2.221; O 1.800 0.804 3.369; C 2.252 1.141 1.002; O 1.680 0.869 -0.132; O 3.326 1.702 1.127; O -1.557 -1.061 0.269; C -1.378 -2.345 0.154; O -2.253 -3.187 0.238; C 0.099 -2.729 -0.131; O 0.877 -1.687 -0.215; O 0.459 -3.882 -0.276; O -0.179 0.139 -1.893; C -0.826 1.192 -2.297; O -0.981 1.511 -3.464; C -1.400 2.036 -1.128; O -1.064 1.576 0.041; O -2.100 3.014 -1.323; O -2.827 4.580 0.921; H -2.594 4.014 0.154; H -3.795 4.614 0.912; O 3.697 2.794 -1.585; H 3.632 1.990 -2.162; H 3.733 2.438 -0.676; O 0.770 4.030 1.242; H 1.675 3.985 1.583; H 0.867 3.875 0.272; O 3.421 -1.598 -1.458; H 3.571 -2.450 -1.896; H 2.552 -1.693 -1.017; O 0.127 -2.908 2.817; H 0.140 -2.298 3.584; H -0.504 -3.621 3.059; O 1.069 3.586 -1.483; H 0.959 4.391 -2.009; H 2.025 3.344 -1.576; O 3.490 0.583 -3.182; H 3.417 -0.211 -2.604; H 2.687 0.578 -3.750; O -1.704 -4.996 3.276; H -2.531 -4.512 3.058; H -1.449 -5.448 2.440; O 0.274 -1.022 4.939; H 0.818 -0.332 4.502; H 0.813 -1.328 5.684; O 1.283 0.566 -4.903; H 0.455 0.879 -4.483; H 1.438 1.181 -5.636; O -3.903 -3.411 2.508; H -3.496 -3.224 1.638; H -4.727 -3.879 2.303; O -0.804 -6.137 0.888; H -1.535 -6.443 0.331; H -0.446 -5.352 0.421"}], "run_times": ["a search by a learned potential (OrbMol-v2, with a cheap continuum), with single points and forces by B3LYP-D4 in C-PCM water in PySCF, 2 runs (23 to 28 atoms): 579 to 645 s each on 16 vCPUs (AMD EPYC).", "relaxation of the likeliest forms by B3LYP-D4 in C-PCM water, in PySCF (20 atoms): 712 s on 8 vCPUs (AMD EPYC).", "a search by a learned potential (OrbMol-v2, with a cheap continuum), with single points by B3LYP-D4 in C-PCM water in PySCF, 2 runs (3 to 8 atoms): 18 to 63 s each on 8 vCPUs (AMD EPYC).", "relaxation of the likeliest forms by B3LYP-D4 in C-PCM water, in PySCF, 2 runs (3 to 8 atoms): 17 to 76 s each on 4 vCPUs (AMD EPYC).", "vibrations by B3LYP-D4 in C-PCM water, in PySCF, 2 runs (3 to 8 atoms): 5 to 92 s each on 4 vCPUs (AMD EPYC).", "def2-TZVPD single points in PySCF, in four functionals in SMD water, and in ωB97M-V also in C-PCM and a vacuum, 7 runs (3 to 17 atoms): 11 to 1,149 s each on 4 vCPUs (AMD EPYC).", "vibrations by B3LYP-D4 in C-PCM water, in PySCF, 2 runs (17 to 19 atoms): 429 to 891 s each on 16 vCPUs (Intel Xeon).", "a search of outer waters by a learned potential (OrbMol-v2, with a cheap continuum), 5 runs (44 to 55 atoms): 692 to 1,589 s each on 32 vCPUs (AMD EPYC).", "relaxation with outer waters by B3LYP-D4 in C-PCM water, in PySCF, 4 runs (44 to 53 atoms): 292 to 1,753 s each on 16 vCPUs (AMD EPYC, Intel Xeon).", "vibrations with outer waters by B3LYP-D4 in C-PCM water, in PySCF, 9 runs (44 to 55 atoms): 1,257 to 5,014 s each on 32 vCPUs (AMD EPYC, Intel Xeon).", "def2-TZVPD single points in PySCF, in three functionals in SMD water, 2 runs (53 to 55 atoms): 1,143 to 1,359 s each on 32 vCPUs (AMD EPYC).", "def2-TZVPD single points in PySCF, in three functionals in SMD water, 3 runs (44 atoms): 649 to 722 s each on 16 vCPUs (AMD EPYC, Intel Xeon).", "relaxation of the likeliest forms by B3LYP-D4 in C-PCM water, in PySCF (22 atoms): 611 s on 16 vCPUs (AMD EPYC).", "def2-TZVPD single points in PySCF, in four functionals in SMD water, and in ωB97M-V also in C-PCM and a vacuum (19 atoms): 997 s on 8 vCPUs (Intel Xeon).", "relaxation with outer waters by B3LYP-D4 in C-PCM water, in PySCF (55 atoms): 1,865 s on 32 vCPUs (AMD EPYC)."]}